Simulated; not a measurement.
{"material": "amorphous SiO₂/largely crystalline HfO₂ with an oxide layer of 75% Mg and 25% Ge", "family": "dipole layers between amorphous silica and largely crystalline hafnia", "design": {"dopant": "Ge", "codopant": "Mg", "share": 75}, "added_cations_1e14_per_cm2": {"Ge": 1.81, "Mg": 5.44}, "method": "Learned potentials made this structure. NEP89 quenched the two films, and PET-MAD relaxed them, and then, with every mass set to 25 u, melted the middle of the stack at 5000 K, held it at 3200 K for 4.5 ps, cooled it to 1400 K in 9 ps and then to 100 K, and relaxed it. r²SCAN at 500 eV (PAW, Γ point, dipole correction) then relaxed it for up to 12 steps, towards 0.12 eV/Å. Atoms tagged 0 stayed where the potentials put them, and those tagged 2 moved as one body. The undoped stacks' and crystalline oxides' values were calculated beforehand in the DFT code, with the same PAW files. A threshold shift is the vacuum step of a blank, which is the same stack with a layer of HfO₂, less this stack's.", "check_against_measurements": "This method missed its check: for six elements, differences between mean shifts were 0.32 V off, where 0.25 was allowed and predicting no change gives 0.44. That supports a large change's direction, and not its size. The other quantities are unchecked. No measured shift was compared for Ge.", "limits": "There is no silicon channel, gate metal or fixed charge, and the layer was put at the interface by hand. The potentials have no explicit long-range electrostatics. PET-MAD's energies favour large dipoles more than r²SCAN's do, so it probably exaggerates differences between layers. The slab's free faces can set its gap. The melt's height is fixed by an assumed volume for each oxide, which the added thickness mostly repeats.", "note": "This is one small glass. Its step scatters from glass to glass by 0.6 to 1.2 V, depending on the layer, so only the mean of many is a prediction. A state's shares are as the DFT code divides it among the atoms, and another division would give other shares.", "zero_of_the_shifts": "The blank only adds HfO₂ to HfO₂, which should shift nothing, yet its vacuum step lies 0.26 ± 0.05 V from that of the stack with no layer, for an unknown cause. So the zero of these shifts is unsure by about that much, and those from the blank were mostly more negative than the measured ones.", "threshold_shift_of_all_cells_V": {"mean": -0.305, "standard_error": 0.086, "cells": 127, "mean_from_the_stack_with_no_layer": -0.042}, "r2SCAN": {"vacuum_step_hafnia_less_silica_eV": -1.676, "slab_gap_eV": 3.958, "highest_filled_state_shares": {"O": 0.94, "Si": 0.04, "Hf": 0.0, "Mg": 0.02, "Ge": 0.0}, "lowest_empty_state_shares": {"O": 0.45, "Si": 0.01, "Hf": 0.49, "Mg": 0.02, "Ge": 0.03}, "threshold_shift_V": -0.248, "largest_force_left_eV_per_angstrom": 0.11, "dopants": {"Ge": {"effective_coordination_number": 3.85, "oxygen_bond_angstrom": 1.758, "share_of_its_oxygens_on_Si": 0.12, "share_of_its_oxygens_on_Hf": 0.62}, "Mg": {"effective_coordination_number": 4.16, "oxygen_bond_angstrom": 2.004, "share_of_its_oxygens_on_Si": 0.55, "share_of_its_oxygens_on_Hf": 0.59}}, "Si_O_Si_bridges": 41, "oxygens_on_one_Si": 14, "O_O_bonds": 0}, "structure_from_the_learned_potentials": {"cell_angstrom": [10.5, 10.5, 28.0], "elements": "O O O O O Si O Si O O O O Si O Si O Si O Si O O O O Si O Si Si Si O Si O O O Si O Si Si O Si Si O O Si O O Si O Si O O O O O O O Si Si O O O O Si O O O O O O Si O O Si O O O O Hf O Hf Hf Hf Hf O O O O O O O Hf O O O O O O Hf O Hf Hf O O O O O O Hf O O O O Hf O Hf O O O Hf O Hf O O O O Hf O O O O O Hf Hf Hf O O Hf Hf O O Hf O Hf Hf Hf Mg Mg Mg Ge O Ge O Mg Mg O O O O O O Mg O O", "tags": "111010001010100110011111111010010001111111010010001100111010000001000010112111222221212221211121221211112122112121212222221122122212111112112112111111111111111111", "positions_angstrom": [[4.3, 1.865, 10.143], [2.477, 7.812, 9.879], [6.002, 5.387, 11.6], [7.817, 4.798, 7.895], [0.23, 1.517, 12.012], [1.522, 1.25, 6.144], [5.402, 3.393, 7.638], [4.64, 0.647, 6.276], [6.099, 9.953, 12.981], [2.52, 8.545, 5.324], [3.967, 4.699, 9.656], [1.077, 5.396, 6.625], [4.465, 0.459, 9.362], [9.558, 6.74, 7.856], [8.636, 4.002, 6.739], [9.676, 0.977, 9.45], [2.746, 7.68, 11.484], [3.071, 0.876, 6.03], [10.462, 2.067, 8.498], [3.906, 8.713, 11.969], [1.381, 7.883, 12.346], [7.557, 6.653, 9.698], [5.787, 2.555, 12.35], [8.981, 5.006, 13.028], [1.0, 9.907, 13.964], [0.293, 8.998, 12.828], [5.403, 9.217, 11.705], [1.106, 8.886, 6.042], [9.328, 8.581, 13.538], [4.436, 5.568, 5.643], [0.708, 10.421, 5.582], [0.588, 2.995, 9.682], [4.964, 9.688, 5.642], [10.241, 6.297, 6.437], [1.336, 2.779, 5.539], [8.772, 1.359, 15.754], [3.127, 4.878, 11.024], [8.207, 0.627, 11.627], [4.344, 2.263, 11.72], [9.739, 0.702, 11.091], [3.432, 6.26, 11.79], [9.615, 5.094, 9.81], [2.011, 4.146, 6.171], [10.155, 9.571, 11.398], [1.316, 8.785, 7.668], [4.153, 4.334, 8.123], [3.675, 1.024, 12.552], [5.995, 3.208, 6.114], [0.04, 7.7, 5.659], [4.352, 5.691, 7.264], [9.914, 4.077, 12.071], [6.586, 8.05, 11.533], [7.597, 3.036, 6.008], [9.241, 5.176, 5.77], [3.031, 10.221, 9.212], [0.169, 4.223, 10.627], [7.051, 6.469, 11.236], [9.753, 3.099, 7.48], [8.386, 6.276, 12.195], [5.626, 4.54, 5.249], [3.855, 8.33, 7.563], [4.02, 8.399, 5.933], [4.667, 7.1, 5.197], [5.421, 1.825, 5.51], [1.115, 1.322, 7.689], [5.444, 10.049, 10.308], [2.792, 3.655, 7.524], [5.012, 0.698, 7.86], [2.661, 8.774, 8.586], [3.067, 4.83, 5.129], [3.459, 3.605, 11.954], [8.626, 5.834, 8.825], [3.182, 4.058, 16.881], [7.821, 4.144, 13.847], [2.268, 2.102, 22.87], [9.059, 3.234, 18.698], [5.78, 1.728, 17.028], [3.973, 1.077, 17.382], [7.518, 8.499, 22.442], [2.266, 5.913, 21.347], [0.517, 8.5, 22.445], [0.518, 3.249, 22.445], [7.518, 7.026, 21.054], [9.17, 0.346, 19.24], [0.517, 9.751, 20.86], [3.742, 9.734, 14.822], [0.518, 1.778, 21.055], [5.768, 7.354, 22.869], [0.518, 4.501, 20.862], [4.07, 9.942, 18.65], [9.265, 9.793, 22.816], [2.505, 6.772, 15.44], [2.23, 5.322, 19.161], [10.485, 5.061, 17.033], [9.266, 2.102, 22.868], [1.463, 10.49, 16.667], [4.018, 8.499, 22.446], [7.516, 1.777, 21.054], [0.412, 4.018, 18.769], [5.767, 5.913, 21.347], [9.932, 2.39, 15.21], [2.344, 0.251, 19.305], [5.898, 5.814, 19.182], [4.623, 6.133, 17.069], [2.267, 7.353, 22.871], [5.851, 8.534, 18.581], [5.766, 0.664, 21.344], [9.267, 7.352, 22.87], [5.87, 0.619, 19.156], [0.612, 8.482, 18.475], [4.015, 4.499, 20.864], [0.551, 0.006, 18.44], [7.517, 9.75, 20.859], [2.133, 8.8, 15.788], [4.015, 9.749, 20.861], [4.668, 4.825, 14.575], [2.265, 9.794, 22.819], [2.266, 0.664, 21.345], [0.518, 7.027, 21.056], [9.267, 0.664, 21.344], [5.767, 2.103, 22.869], [5.766, 4.545, 22.821], [2.402, 1.925, 14.808], [9.243, 5.823, 19.236], [7.517, 3.249, 22.445], [4.017, 1.777, 21.056], [6.861, 8.116, 15.541], [4.017, 7.026, 21.058], [7.515, 4.5, 20.862], [2.264, 4.544, 22.822], [7.52, 4.384, 18.793], [9.268, 5.913, 21.346], [7.471, 9.879, 18.69], [3.373, 8.692, 17.347], [1.037, 2.289, 18.177], [9.032, 4.282, 15.742], [4.102, 4.801, 18.598], [9.267, 4.542, 22.818], [7.723, 2.499, 16.322], [10.064, 7.063, 17.774], [5.768, 9.795, 22.818], [8.768, 8.976, 15.486], [6.377, 7.112, 17.293], [4.017, 3.248, 22.446], [5.794, 9.761, 15.01], [0.756, 1.451, 13.833], [8.117, 9.228, 12.116], [3.582, 5.432, 15.705], [8.33, 8.164, 17.678], [3.719, 0.934, 14.303], [5.752, 3.391, 18.264], [2.325, 2.011, 16.761], [7.03, 1.269, 13.026], [10.416, 7.985, 15.955], [9.823, 5.43, 14.359], [5.323, 1.373, 14.985], [8.134, 0.425, 14.56], [6.7, 10.467, 16.85], [1.54, 5.024, 10.814], [5.87, 4.348, 13.194], [9.337, 0.133, 16.683], [7.688, 5.425, 16.972]]}, "structure_after_r2SCAN": {"cell_angstrom": [10.5, 10.5, 28.0], "elements": "O O O O O Si O Si O O O O Si O Si O Si O Si O O O O Si O Si Si Si O Si O O O Si O Si Si O Si Si O O Si O O Si O Si O O O O O O O Si Si O O O O Si O O O O O O Si O O Si O O O O Hf O Hf Hf Hf Hf O O O O O O O Hf O O O O O O Hf O Hf Hf O O O O O O Hf O O O O Hf O Hf O O O Hf O Hf O O O O Hf O O O O O Hf Hf Hf O O Hf Hf O O Hf O Hf Hf Hf Mg Mg Mg Ge O Ge O Mg Mg O O O O O O Mg O O", "tags": "111010001010100110011111111010010001111111010010001100111010000001000010112111222221212221211121221211112122112121212222221122122212111112112112111111111111111111", "positions_angstrom": [[4.316, 1.907, 10.067], [2.508, 7.795, 9.866], [6.068, 5.353, 11.519], [7.817, 4.798, 7.895], [0.164, 1.555, 11.96], [1.522, 1.25, 6.144], [5.402, 3.393, 7.638], [4.64, 0.647, 6.276], [6.149, 9.947, 12.944], [2.52, 8.545, 5.324], [4.002, 4.72, 9.65], [1.077, 5.396, 6.625], [4.456, 0.469, 9.347], [9.558, 6.74, 7.856], [8.636, 4.002, 6.739], [9.651, 0.979, 9.4], [2.78, 7.677, 11.468], [3.071, 0.876, 6.03], [10.462, 2.067, 8.498], [3.921, 8.725, 11.954], [1.412, 7.881, 12.319], [7.567, 6.707, 9.65], [5.87, 2.58, 12.239], [9.049, 5.114, 12.966], [1.086, 9.98, 13.848], [0.36, 9.044, 12.748], [5.412, 9.235, 11.681], [1.106, 8.886, 6.042], [9.398, 8.636, 13.45], [4.436, 5.568, 5.643], [0.708, 10.421, 5.582], [0.594, 2.997, 9.672], [4.964, 9.688, 5.642], [10.241, 6.297, 6.437], [1.336, 2.779, 5.539], [8.95, 1.467, 15.621], [3.155, 4.89, 11.011], [8.199, 0.54, 11.525], [4.413, 2.302, 11.634], [9.733, 0.689, 11.027], [3.465, 6.261, 11.79], [9.608, 5.093, 9.81], [2.011, 4.146, 6.171], [10.241, 9.586, 11.303], [1.316, 8.785, 7.668], [4.153, 4.334, 8.123], [3.779, 1.032, 12.445], [5.995, 3.208, 6.114], [0.04, 7.7, 5.659], [4.352, 5.691, 7.264], [9.979, 4.141, 12.061], [6.558, 8.044, 11.484], [7.597, 3.036, 6.008], [9.241, 5.176, 5.77], [3.024, 10.223, 9.22], [0.199, 4.243, 10.6], [7.06, 6.488, 11.177], [9.753, 3.099, 7.48], [8.419, 6.36, 12.121], [5.626, 4.54, 5.249], [3.855, 8.33, 7.563], [4.02, 8.399, 5.933], [4.667, 7.1, 5.197], [5.421, 1.825, 5.51], [1.115, 1.322, 7.689], [5.445, 10.074, 10.294], [2.792, 3.655, 7.524], [5.012, 0.698, 7.86], [2.661, 8.774, 8.586], [3.067, 4.83, 5.129], [3.486, 3.603, 11.921], [8.626, 5.834, 8.825], [3.331, 4.154, 16.762], [7.919, 4.245, 13.803], [2.465, 2.219, 22.701], [9.266, 3.38, 18.481], [5.964, 1.81, 16.882], [4.151, 1.164, 17.207], [7.715, 8.616, 22.274], [2.463, 6.03, 21.179], [0.715, 8.618, 22.276], [0.715, 3.366, 22.276], [7.715, 7.143, 20.886], [9.35, 0.472, 19.09], [0.714, 9.868, 20.692], [3.83, 9.822, 14.717], [0.715, 1.895, 20.886], [5.966, 7.472, 22.7], [0.715, 4.618, 20.693], [4.252, 10.046, 18.488], [9.463, 9.91, 22.647], [2.62, 6.867, 15.343], [2.422, 5.447, 19.008], [10.697, 5.191, 16.875], [9.464, 2.219, 22.7], [1.621, 10.629, 16.515], [4.215, 8.616, 22.277], [7.714, 1.894, 20.886], [0.631, 4.157, 18.598], [5.964, 6.03, 21.178], [10.116, 2.501, 15.108], [2.535, 0.374, 19.141], [6.094, 5.926, 19.02], [4.797, 6.224, 16.903], [2.464, 7.47, 22.702], [6.032, 8.65, 18.453], [5.964, 0.781, 21.176], [9.464, 7.47, 22.701], [6.074, 0.744, 18.974], [0.818, 8.607, 18.268], [4.212, 4.616, 20.695], [0.731, 0.146, 18.288], [7.714, 9.867, 20.69], [2.238, 8.898, 15.684], [4.213, 9.866, 20.693], [4.753, 4.909, 14.433], [2.462, 9.911, 22.65], [2.464, 0.781, 21.177], [0.715, 7.144, 20.887], [9.465, 0.782, 21.175], [5.964, 2.22, 22.701], [5.964, 4.662, 22.652], [2.545, 2.026, 14.668], [9.436, 5.943, 19.076], [7.714, 3.366, 22.276], [4.215, 1.894, 20.887], [6.979, 8.176, 15.42], [4.214, 7.143, 20.89], [7.712, 4.617, 20.693], [2.462, 4.661, 22.653], [7.703, 4.476, 18.636], [9.465, 6.031, 21.177], [7.663, 9.98, 18.531], [3.552, 8.8, 17.198], [1.22, 2.407, 18.043], [9.206, 4.379, 15.639], [4.299, 4.9, 18.433], [9.464, 4.66, 22.65], [7.885, 2.587, 16.197], [10.251, 7.186, 17.605], [5.965, 9.912, 22.649], [8.861, 9.1, 15.38], [6.541, 7.199, 17.182], [4.215, 3.366, 22.277], [5.843, 9.764, 14.939], [0.881, 1.531, 13.717], [8.165, 9.153, 12.002], [3.7, 5.532, 15.579], [8.494, 8.267, 17.535], [3.852, 1.015, 14.194], [5.927, 3.493, 18.108], [2.495, 2.114, 16.614], [7.084, 1.252, 12.938], [10.539, 8.12, 15.804], [9.909, 5.583, 14.266], [5.476, 1.445, 14.841], [8.326, 0.536, 14.425], [6.881, 10.536, 16.68], [1.575, 5.042, 10.76], [5.986, 4.347, 13.129], [9.501, 0.249, 16.57], [7.871, 5.528, 16.838]]}, "run_times": ["melt and quench of 2 cells with the learned potential PET-MAD, 64 runs (162 atoms): 1,965 to 5,062 s each on 4 vCPUs (AMD EPYC, Intel Xeon).", "r²SCAN relaxation, 128 runs (162 atoms): 95 to 1,274 s each on 16 vCPUs (AMD EPYC, Intel Xeon).", "HSE06 single point, 3 runs (162 atoms): 422 to 584 s each on 16 vCPUs (AMD EPYC)."]}